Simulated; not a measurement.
{"formula": "PtAg4Au3", "space_group": "C2/m", "property": "Bader charges", "method": {"name": "r²SCAN, with Bader's analysis of the density", "program": "our DFT code", "known_error": "In our tests on over 100 crystals, our DFT code's and VASP's mean charges of an element differed by 0.01 e in the median, and by about 0.3 e at most, in perchlorates, where our DFT code's match a calculation with all the electrons."}, "notes": ["A Bader charge is not an oxidation state: in a salt it's usually smaller, and in an alloy it also counts how the atoms share the space.", "Our own script averages the atoms' charges, and gives any maximum of the density on a bond between two like atoms of a non-metal or metalloid to those atoms.", "Electrons between the atoms, as in an electride, count as an atom's unless the density has a maximum there.", "The values leave out spin–orbit coupling."], "values": {"mean_charges_e": {"Pt": -0.29, "Ag": 0.18, "Au": -0.15}, "mean_basin_volumes_Å3": {"Pt": 18.3, "Ag": 15.8, "Au": 18.2}}, "structure": {"cell": {"a": 19.624, "b": 2.908, "c": 4.932, "beta": 104.5}, "sites": [["Pt", "2a", 0, 0, 0], ["Ag", "4i", 0.1243, 0, 0.4623], ["Ag", "4i", 0.3771, 0, 0.0349], ["Au", "2d", 0, 0.5, 0.5], ["Au", "4i", 0.2502, 0, 0.2491]], "relaxed_in": "r²SCAN", "starting_structure": "a calculated one from the Alexandria database"}, "ground_state": {"method": "r²SCAN", "program": "our DFT code", "energy_above_hull_meV_per_atom": 29, "magnetic_order": "none"}, "run_times": {"this_property": ["Our DFT code, r²SCAN single point with Bader charges (8 atoms, 640 k-points): 17 s on 16 vCPUs (AMD EPYC)."]}}